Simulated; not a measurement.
{"formula": "LaAuAl4Ge2", "space_group": "R-3m", "property": "optical response and colour of a metal", "method": {"name": "r²SCAN", "program": "dft", "known_error": "In our tests on 21 metals, its reflectance near 633 nm missed the measured one by 4 percentage points in the median, but by 19 to 28 in copper, TiN and AuAl₂, and in an earlier test by 38 in VN."}, "notes": ["The spectrum is that of independent particles, without local fields or spin–orbit coupling. The free electrons' damping isn't calculated, but taken as 0.1 eV. The transitions between bands are smeared by 0.1 eV, and their lifetimes, which would smooth peaks and dips, are left out.", "A reflectance is a flat surface's at normal incidence, and the colour is that of its mirror reflection in daylight. They and ε are means over polarisations. The film is free-standing and has that mean ε, and the sunlight is AM1.5G. The sphere is far smaller than the wavelength, and a value for a range is a mean over photon energy. The dip is the lowest clear local minimum from 390 to 750 nm, and its place is only rough.", "r²SCAN misplaces the f levels of La, so the transitions from or to them are unreliable.", "The lowest plasmon is taken as the first energy at which ε₁ rises through zero with an ε₂ under 2, or under 5 if that zero is sharp. The strongest peak of energy loss can lie far higher. Over 8 eV ε₁ often grazes zero, so the plasmon can be many eV wide, and another zero could have counted. Its energy hasn't been tested against measurement."], "values": {"unscreened_plasma_energy_of_free_electrons_eV": 3.51, "least_unscreened_plasma_energy_over_polarisations_eV": 1.93, "polarisation_of_plasmon_and_onset": "across c", "lowest_plasmon_eV": 14.52, "interband_onset_eV": null, "reflectance_percent": {"450 nm": 48, "550 nm": 51, "633 nm": 48, "650 nm": 47}, "permittivity_at_633_nm": {"ε1": 13, "ε2": 19}, "dip_in_reflectance": {"wavelength_nm": 400, "reflectance_percent": 45}, "interband_ε2": {"0.5 eV": 20, "0.75 eV": 18, "1 eV": 14, "1.25 eV": 12, "1.5 eV": 14, "2 eV": 19, "3 eV": 15, "5 eV": 9.9}, "colour_CIELAB": {"L*": 76, "a*": -3, "b*": 2, "C*": 4}, "sunlight_absorbed_by_an_opaque_piece_percent": 51, "daylight_through_a_10_nm_film_percent": 20, "width_of_hyperbolic_range_eV": 0.06, "absorption_of_a_small_sphere_in_water_um2_per_um3": {"400 to 700 nm": 11, "700 to 1350 nm": 5.2}, "mean_interband_ε2_from_800_to_2500_nm": 15}, "structure": {"cell": {"a": 4.245, "c": 32.007}, "sites": [["La", "3a", 0, 0, 0], ["Au", "3b", 0, 0, 0.5], ["Al", "6c", 0, 0, 0.1912], ["Al", "6c", 0, 0, 0.4193], ["Ge", "6c", 0, 0, 0.2735]], "relaxed_in": "r²SCAN", "starting_structure": "a calculated one, made by putting other elements into a structure from the Materials Project or the Crystallography Open Database and relaxing it with the learned potential PET-OMat"}, "ground_state": {"method": "r²SCAN", "program": "dft", "energy_above_hull_meV_per_atom": 0, "magnetic_order": "none"}, "notes_on_the_results": {"notes": ["The free electrons' plasma energy is 3.51 eV (4.1 across c and 1.9 along c). The plasmon is given for light polarised across c, where the crystal conducts best. That polarisation's ε₁ first rises through zero at 1.01 eV, but with an ε₂ of 11 that is too damped to count as a plasmon. The lowest zero that is sharp, or has little loss, is the plasmon at 14.52 eV.", "Up to 8 eV, the mean ε₂ of the transitions between bands has local peaks of 22 at 0.6 eV, 22 at 2.3 eV and 22 at 3.8 eV. For light polarised across c, the ε₂ of the transitions between bands is already over 1 at 0.3 eV, the lowest energy that is looked at, so no onset is given. A clear window, in which it stays under 1 just above the plasmon, is looked for only where the plasmon lies under 5 eV.", "At 633 nm, depending on the polarisation, it reflects 47% across c and 49% along c, a contrast of 3 points by the unrounded values.", "Between 0.5 and 5 eV, a small sphere of it in water absorbs with its most prominent peak at 1.00 eV, where its cross-section for each volume is 6.8 μm² per μm³ and ε is −0.57 + 11i for the polarisation that absorbs most. By 5 eV that cross-section has risen further, to 49. The sphere's plasmon needs ε₁ near −3.5 and a small ε₂.", "From 0.40 eV to 0.46 eV the crystal is hyperbolic: ε₁ is negative for one polarisation and positive for another, and in both larger in size than ε₂. The loss matters least at 0.43 eV, where ε is −47 + 39i across c and 18 + 15i along c. Its lower end is set by the positive ε₁, and just beyond it ε is 15 + 15i along c. Its upper end is set by the negative ε₁, and just beyond it ε is −37 + 38i across c."]}, "run_times": {"this_property": ["r²SCAN single point with independent-particle optics (8 atoms, 432 k-points, 60 empty bands, k·p interpolation between the k-points): 21 min on 4 vCPUs (AMD EPYC)."]}}